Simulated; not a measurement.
{"formula": "CuGeO3", "space_group": "Pmma", "property": "the electronic and static permittivities, Born charges and optical vibrations at Γ", "method": {"name": "the dielectric response, starting from the crystal as relaxed in r²SCAN+D4", "program": "our DFT code", "run_in": "r²SCAN+D4, with HSE06's ε∞", "by_quantity": ["birefringence: HSE06, on the structure from r²SCAN+D4, of the electrons alone, at long wavelengths; in size", "electronic permittivity: HSE06, on the structure from r²SCAN+D4", "refractive index: HSE06, on the structure from r²SCAN+D4, of the electrons alone, at long wavelengths"], "in_general": "Perturbation theory gives the electronic permittivity and, except in most magnets, the Born charges. Where it can't take the ground state's functional, another stands in. Harmonic vibrations give the ions' part. Against measurements, r²SCAN's electronic permittivity was typically 5% off (HSE06's 2%), at worst 31% high or 66% low, and the top frequency 3%. Across 120 crystals, r²SCAN's static permittivity was typically 4% off below 20, and 21% above. Our DFT code gives the electrons' response and force constants. A repeat uses VASP. Our own scripts take slopes where runs give only forces or Berry phases, impose symmetry and sum rules, find the modes, and apply Gonze and Lee's formulas."}, "caution": "Some of these results are doubtful; see the notes after them.", "structure": {"cell": {"a": 8.315, "b": 2.946, "c": 4.819}, "sites": [["Cu", "2a", 0, 0, 0], ["Ge", "2f", 0.25, 0.5, 0.4301], ["O", "2e", 0.25, 0, 0.6363], ["O", "4j", 0.0791, 0.5, 0.2197]], "relaxed_in": "r²SCAN+D4", "starting_structure": "a measured one from the Crystallography Open Database"}, "values": {"electronic_permittivity": "3.47 (in HSE06, on the structure from r²SCAN+D4)", "static_permittivity": 6.7, "refractive_index": "1.862 (in HSE06, on the structure from r²SCAN+D4)", "birefringence": "0.152 (in HSE06, on the structure from r²SCAN+D4)", "lowest_optical_vibration_at_Γ_in_cm⁻¹": "55 (in r²SCAN+D4)", "highest_vibration_at_Γ_without_the_longitudinal_shift_in_cm⁻¹": "857 (in r²SCAN+D4)", "highest_vibration_at_Γ_with_the_longitudinal_shift_in_cm⁻¹": 858}, "notes_on_the_results": {"notes": ["Our DFT code calculated the vibrations at Γ and the Born charges in r²SCAN+D4, from the forces and the Berry phases with atoms moved, for the relaxed crystal, in its magnetic order. Perturbation theory here doesn't take that functional with spin, so the electronic permittivity is HSE06's, on the same structure. The field's k-mesh was a little too coarse. So the response is corrected by half of the change that PBEsol+U shows from that mesh to a converged one, since HSE06's electronic permittivity changed by about that share in our tests. Uncorrected, its mean is 3.46. In our tests HSE06's electronic permittivity was 5% below the measured one in MnO, and 7 to 25% below PBEsol+U's in four oxides.", "Electronic permittivity ε∞, with the ions held: 3.29 along a, 3.84 along b and 3.27 along c, with a mean of 3.47. Well below the gap and above the vibrations, the mean gives a refractive index of 1.862, and the birefringence is 0.152. Light that passes straight through the layers has indices of 1.813 and 1.960, which differ by 0.148.", "Born charges in e, as means over directions: Cu +1.87 (principal values +1.27, +1.91 and +2.43), Ge +3.40 (principal values +2.89, +3.58 and +3.73), O1 −1.90 (principal values −2.60, −1.67 and −1.42), O2 −1.69 (principal values −2.28, −1.70 and −1.08).", "Static permittivity, with the ions free and the cell held: 7.53 along a, 6.64 along b and 5.94 along c, with a mean of 6.70. For a field straight across the layers it is 5.94. Of the 3.24 that the ions add to the mean, 0.62 comes from the vibration at 531 cm⁻¹ (kinetic energy 73% O and 25% Cu), 0.59 from that at 204 cm⁻¹ (54% O and 42% Cu) and 0.46 from that at 316 cm⁻¹ (58% O and 41% Cu). The polar vibrations' mean frequency, weighted by what each adds and taken over inverse squares, is 290 cm⁻¹. That leaves out those under 128 cm⁻¹, which together add only 0.01.", "Optical vibrations at Γ, without the longitudinal shift, run from 55 to 857 cm⁻¹, and number 27. The lowest one's kinetic energy is 62% Cu and 30% O, and the highest one's 86% O and 14% Ge. With the field that a long polar wave brings, the highest frequency in any direction is 858 cm⁻¹.", "For comparison, the crystal was relaxed again and calculated wholly in PBEsol, with a U of 7 eV on Cu, without dispersion forces. Its volume there is 2.2% larger. That gives a mean electronic permittivity of 4.12 and a static one of 7.68, with the lowest vibration at 33 cm⁻¹."], "on_the_method": {"caveats": ["Our DFT code calculated the vibrations at Γ and the Born charges in r²SCAN+D4, from the forces and the Berry phases with atoms moved, for the relaxed crystal, in its magnetic order. Perturbation theory here doesn't take that functional with spin, so the electronic permittivity is HSE06's, on the same structure. The field's k-mesh was a little too coarse. So the response is corrected by half of the change that PBEsol+U shows from that mesh to a converged one, since HSE06's electronic permittivity changed by about that share in our tests. Uncorrected, its mean is 3.46. In our tests HSE06's electronic permittivity was 5% below the measured one in MnO, and 7 to 25% below PBEsol+U's in four oxides."]}}, "run_times": {"this_calculation": ["Our DFT code, r²SCAN+D4 finite-difference Γ-point phonons with their ground state (20 atoms, 72 k-points, spin-polarised): 5.7 min on 16 vCPUs (AMD EPYC).", "Our DFT code, r²SCAN+D4 single point with Berry-phase polarisation, 13 runs (20 atoms, 120 k-points, spin-polarised): 34 s to 2.9 min each on 16 vCPUs, summing to 22 min.", "Our DFT code, HSE06 single point (20 atoms, 24 k-points, spin-polarised): 75 s on 16 vCPUs (AMD EPYC).", "Our DFT code, HSE06 DFPT permittivity and Born charges with their ground state (20 atoms, 24 k-points, spin-polarised): 16 min on 32 vCPUs (AMD EPYC).", "Our DFT code, PBEsol+U single point, 6 runs (20 atoms, spin-polarised): from 5 s (24 k-points, light settings) to 36 s (36 k-points) on 4 vCPUs, summing to 95 s.", "Our DFT code, PBEsol+U single point (20 atoms, 180 k-points, spin-polarised): 15 s on 16 vCPUs (AMD EPYC).", "Our DFT code, PBEsol+U search for the lowest filling of the orbitals, 3 runs (20 atoms, 12 k-points, spin-polarised, light settings): 3 to 22 s each on 4 vCPUs, summing to 32 s.", "Our DFT code, PBEsol+U single point with band energies, 6 runs (20 atoms, 180 k-points, spin-polarised): from 10 s (bands at 6 k-points) to 29 s (bands at 69 k-points) on 16 vCPUs, summing to 2.2 min.", "Our DFT code, PBEsol+U DFPT permittivity and Born charges with their ground state, 2 runs (20 atoms, spin-polarised): 41 s (24 k-points) and 4.3 min (72 k-points, 288-point k-mesh for the field's response in a reduced basis) on 16 vCPUs.", "Our DFT code, PBEsol+U relaxation (20 atoms, 36 k-points, spin-polarised, 10 steps): 3.2 min on 4 vCPUs (Intel Xeon).", "Our DFT code, PBEsol+U relaxation (20 atoms, 180 k-points, spin-polarised, 2 steps): 33 s on 16 vCPUs (AMD EPYC).", "Our DFT code, PBEsol+U DFPT Γ-point phonons, permittivity and Born charges with their ground state (20 atoms, 72 k-points, 288-point k-mesh for the field's response in a reduced basis, spin-polarised): 10 min on 16 vCPUs (AMD EPYC).", "Together these used 21 vCPU-hours."]}}